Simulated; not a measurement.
{"formula": "BiNbNiSe3", "space_group": "P2_1/m", "property": "plasma frequency and Fermi velocity", "method": {"name": "r²SCAN", "program": "The DFT code and BoltzTraP2 26.3.1", "known_error": "In our tests on 28 metals, its plasma frequencies missed the measured ones by 13% in the median and were mostly too high, most of all in the magnets Fe and FeSn, at 1.7 and 2.6 times the measured."}, "notes": ["BoltzTraP2 interpolated the bands from 511 irreducible k-points. The sums over the Fermi surface are at 300 K, without spin–orbit coupling. The plasma frequency is Drude's, unscreened. All electrons are taken to have one mean free path λ, which isn't calculated. Correlations that make electrons heavier are left out."], "structure": {"cell": {"a": 9.141, "b": 3.565, "c": 9.887, "beta": 115}, "sites": [["Bi", "2e", 0.0179, 0.25, 0.3831], ["Ni", "2e", 0.4748, 0.25, 0.0871], ["Nb", "2e", 0.534, 0.25, 0.7087], ["Se", "2e", 0.2557, 0.25, 0.1524], ["Se", "2e", 0.3358, 0.25, 0.8233], ["Se", "2e", 0.6546, 0.25, 0.4987]], "relaxed_in": "r²SCAN", "starting_structure": "a calculated one from the Alexandria database"}, "values": {"plasma_frequency_eV": 2.41, "rms_fermi_velocity_1e5_m_per_s": 3.75, "resistivity_times_mean_free_path_1e-16_ohm_m2": 34.2, "lowest_plasma_frequency_eV": 1.72, "highest_plasma_frequency_eV": 3.13, "resistivity_times_mean_free_path_along_best_axis_1e-16_ohm_m2": 22.2, "resistivity_times_mean_free_path_along_worst_axis_1e-16_ohm_m2": 54.0}, "ground_state": {"method": "r²SCAN", "program": "dft", "energy_above_hull_meV_per_atom": 90, "magnetic_order": "none"}, "notes_on_the_results": {"notes": ["The plasma frequency is 3.13 eV along b, 2.15 at 4° from a and 1.72 at 4° from the normal to the ab plane, with a root mean square of 2.41. On their own k-mesh, these sums have 0.38 states per eV and atom at the Fermi level.", "The resistivity times λ is 22.2 × 10⁻¹⁶ Ω m² along b, 41.5 at 3° from a and 54.0 at 3° from the normal to the ab plane, with a harmonic mean of 34.2."]}, "run_times": {"this_property": ["r²SCAN single point with band energies, 5 runs (12 atoms, 168 k-points): from 19 s (bands at 208 k-points) to 60 s (bands at 320 k-points) on 16 vCPUs (Intel Xeon), summing to 3.3 min.", "BoltzTraP2, band interpolation and Boltzmann transport, 3 runs (12 atoms): from 2 s (5 bands, 78 irreducible k-points) to 4 s (6 bands, 511 irreducible k-points) on 4 vCPUs (Intel Xeon), summing to 8 s.", "Together these used 53 vCPU-minutes."]}}